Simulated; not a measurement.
{"formula": "BaSr11Al4O16F4", "space_group": "P422", "property": "second-order optical susceptibility", "method": {"name": "the symmetry of the structure as r²SCAN relaxed it, within 0.03 Å", "program": "dft", "known_error": "It is exact for that structure, but the relaxation can lose a weak distortion, and can't find one that the starting structure's symmetry forbids."}, "notes": ["It is zero at low frequency, since the point group allows only d₁₄ = −d₂₅, which Kleinman's symmetry forbids there. At higher frequencies d₁₄ needn't be zero.", "The remaining notes are on the crystal's structure and ground state.", "The gap in r²SCAN is typically 20 to 30% too narrow, by our tests."], "values": {"powder_d_pm_per_V": 0.0, "largest_d_with_pump_and_harmonic_polarised_alike_pm_per_V": 0.0}, "structure": {"cell": {"a": 6.794, "c": 11.163}, "sites": [["Ba", "1a", 0, 0, 0], ["Sr", "1b", 0, 0, 0.5], ["Sr", "1c", 0.5, 0.5, 0], ["Sr", "1d", 0.5, 0.5, 0.5], ["Sr", "8p", 0.1689, 0.3327, 0.2513], ["Al", "2e", 0.5, 0, 0], ["Al", "2f", 0.5, 0, 0.5], ["O", "8p", 0.1423, 0.3586, 0.6015], ["O", "8p", 0.1447, 0.3625, 0.8972], ["F", "2g", 0, 0, 0.2566], ["F", "2h", 0.5, 0.5, 0.2535]], "relaxed_in": "r²SCAN", "starting_structure": "a calculated one from the Materials Project"}, "ground_state": {"method": "r²SCAN", "program": "dft", "energy_above_hull_meV_per_atom": 1, "magnetic_order": "none"}}